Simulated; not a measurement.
{"material": "amorphous Sc₀.₇Al₀.₃O₁.₅ on InSb", "family": "amorphous insulators on silicon, germanium and other cubic channels", "design": {"channel": "InSb", "host": "Sc", "guest": "Al", "share": 0.3, "nitrogen": 0}, "what": "one periodic stack of amorphous Sc₀.₇Al₀.₃O₁.₅ and InSb(001), with two interfaces", "formula": "Al24In48Sc56O132Sb40", "method": "A stack is periodic, with two abrupt interfaces on InSb(001), and has no native oxide, interlayer, hydrogen or fixed charge. Both of the channel's faces end in In. The insulator has just enough extra anions to take the electrons of the faces' cut bonds. The insulator was melted and quenched between the faces by the learned potential PET-MAD, with every mass set to 25 u, under restraints that keep the channel whole, its back bonds free of anions, the anions apart and the film unpolarised. Then r²SCAN relaxed it for up to about eight steps at one k-point, with the channel's inner planes held, and lined up the two sides by the potentials at their atoms. The insulator's edges are medians over 6 cells of the glass alone, which PET-MAD quenched and r²SCAN relaxed. They are from PBE0 with 1/ε∞ of exact exchange, in one snapshot of PET-MAD's zero-point and 300 K vibrations. The channel's edges are HSE06's at r²SCAN's lattice, with the valence edge raised as spin–orbit coupling raises r²SCAN's. The code is our DFT code, but for the channel's lattice and spin–orbit shift and the glass's ε∞, which are VASP's.", "check_against_measurements": {"summary": "This method failed its check, against internal photoemission from one group on 12 channels and photoemission from seven groups on silicon. Between channels, a change in the insulator's conduction edge over the channel's valence edge was 0.68 eV off (root mean square), where 0.5 was allowed and predicting no change gives 0.70. A change of insulator was 0.69 eV off for electrons, against 0.64, and 0.87 for holes, against 0.92. Without silica, both were about twice as far off as predicting no change. Against internal photoemission, the conduction edges of insulators other than silica lay 0.5 eV too low on silicon, on average, and 0.5 eV too high on germanium. Barriers for holes were 0.7 eV too high on average, and Al₂O₃'s and HfO₂'s on silicon 0.9 to 2.3 eV too high. Nine of the alloy channels weren't compared, SiGe among them. The channel's gap, which the barrier for electrons subtracts, is unchecked, as are the density, the permittivity and the bonds.", "properties": {}}, "caveats": ["The potential feels no long-range field, and it sets where the ions near the interface end up, and so the interface's dipole. Melting eight pairs again in r²SCAN moved their mean barriers by up to 0.7 eV, and the standard errors leave that out.", "A stack has a gap if r²SCAN gives it over 0.3 eV at its one k-point. The others are averaged in, and the mean is unsound if they are the majority.", "By our own rule, a cell is partly crystallised if its cations' strongest Bragg peak is over half a perfect crystal's. Glassy ones have 0.15 to 0.4 of it, and some lie between.", "The hybrid's gaps of these glasses can miss those of real films by about 2 eV either way. Silica's is 9.9 eV against a measured 8.9 (Afanas'ev and Stesmans, 2000)."], "caution": "Some of these results are doubtful; see the notes after them.", "this_stack": {"electron_barrier_ev": 3.296, "hole_barrier_ev": 2.986, "r2scan_gap_at_one_k_point_ev": 1.049}, "mean_of_all_stacks": {"electron_barrier_ev": 3.36, "hole_barrier_ev": 2.921, "percent_with_a_gap": 100.0}, "partly_crystallised": false, "strongest_bragg_peak_of_the_cations": 0.176, "mean_atom_of_the_channel_faces": {"bonds_to_insulator_anions": 2.25, "bonds_to_insulator_cations": 0.312, "bonds_along_the_face": 0.0, "share_with_under_four_bonds": 0.062}, "largest_force_left_ev_angstrom": 0.063, "quench_ps": 13.8, "structure_from_learned_potential": {"lattice_angstrom": [[13.113, 0.0, 0.0], [0.0, 13.113, 0.0], [0.0, 0.0, 34.771]], "sites_fractional": [["In", 0.0781, 0.995, 0.4835], ["In", 0.2256, 0.2385, 0.4718], ["In", 0.0677, 0.5508, 0.4687], ["In", 0.2745, 0.759, 0.4509], ["In", 0.4681, 0.966, 0.4715], ["In", 0.7528, 0.2257, 0.4726], ["In", 0.556, 0.5061, 0.4943], ["In", 0.7446, 0.7452, 0.4678], ["Sb", 0.1267, 0.3795, 0.4231], ["Sb", 0.3827, 0.1338, 0.4292], ["Sb", 0.1318, 0.8884, 0.4172], ["Sb", 0.4077, 0.6076, 0.4271], ["Sb", 0.6412, 0.3827, 0.4318], ["Sb", 0.8938, 0.1069, 0.4303], ["Sb", 0.6217, 0.8766, 0.4231], ["Sb", 0.892, 0.6302, 0.428], ["In", 0.9911, 0.2451, 0.3787], ["In", 0.2645, 0.0161, 0.3763], ["In", 0.0009, 0.7539, 0.3762], ["In", 0.263, 0.5076, 0.3786], ["In", 0.5106, 0.2597, 0.3804], ["In", 0.7565, 0.0069, 0.3788], ["In", 0.4998, 0.747, 0.3768], ["In", 0.7574, 0.504, 0.3796], ["Sb", 0.125, 0.125, 0.33], ["Sb", 0.375, 0.375, 0.33], ["Sb", 0.125, 0.625, 0.33], ["Sb", 0.375, 0.875, 0.33], ["Sb", 0.625, 0.125, 0.33], ["Sb", 0.875, 0.375, 0.33], ["Sb", 0.625, 0.625, 0.33], ["Sb", 0.875, 0.875, 0.33], ["In", 0.0, 0.0, 0.2828], ["In", 0.25, 0.25, 0.2828], ["In", 0.0, 0.5, 0.2828], ["In", 0.25, 0.75, 0.2828], ["In", 0.5, 0.0, 0.2828], ["In", 0.75, 0.25, 0.2828], ["In", 0.5, 0.5, 0.2828], ["In", 0.75, 0.75, 0.2828], ["Sb", 0.125, 0.375, 0.2357], ["Sb", 0.375, 0.125, 0.2357], ["Sb", 0.125, 0.875, 0.2357], ["Sb", 0.375, 0.625, 0.2357], ["Sb", 0.625, 0.375, 0.2357], ["Sb", 0.875, 0.125, 0.2357], ["Sb", 0.625, 0.875, 0.2357], ["Sb", 0.875, 0.625, 0.2357], ["In", 0.0, 0.25, 0.1886], ["In", 0.25, 0.0, 0.1886], ["In", 0.0, 0.75, 0.1886], ["In", 0.25, 0.5, 0.1886], ["In", 0.5, 0.25, 0.1886], ["In", 0.75, 0.0, 0.1886], ["In", 0.5, 0.75, 0.1886], ["In", 0.75, 0.5, 0.1886], ["Sb", 0.125, 0.125, 0.1414], ["Sb", 0.375, 0.375, 0.1414], ["Sb", 0.125, 0.625, 0.1414], ["Sb", 0.375, 0.875, 0.1414], ["Sb", 0.625, 0.125, 0.1414], ["Sb", 0.875, 0.375, 0.1414], ["Sb", 0.625, 0.625, 0.1414], ["Sb", 0.875, 0.875, 0.1414], ["In", 0.9873, 0.0129, 0.0929], ["In", 0.2417, 0.259, 0.0914], ["In", 0.9967, 0.5046, 0.0934], ["In", 0.2512, 0.7475, 0.094], ["In", 0.4934, 0.0095, 0.095], ["In", 0.7591, 0.242, 0.0926], ["In", 0.4958, 0.5054, 0.0939], ["In", 0.7516, 0.7498, 0.0945], ["Sb", 0.1175, 0.3899, 0.0419], ["Sb", 0.3798, 0.1417, 0.0464], ["Sb", 0.1164, 0.8742, 0.0524], ["Sb", 0.3754, 0.6273, 0.0439], ["Sb", 0.6241, 0.3792, 0.0474], ["Sb", 0.8693, 0.1257, 0.0381], ["Sb", 0.6299, 0.8875, 0.0525], ["Sb", 0.8802, 0.6361, 0.0433], ["In", 0.0082, 0.2544, 0.9906], ["In", 0.2612, 0.9878, 0.0134], ["In", 0.0281, 0.7424, 0.9971], ["In", 0.2471, 0.5164, 0.9922], ["In", 0.4793, 0.2946, 0.9967], ["In", 0.7187, 0.9898, 0.9899], ["In", 0.4861, 0.7861, 0.0083], ["In", 0.7724, 0.4831, 0.0047], ["O", 0.1733, 0.6695, 0.4836], ["O", 0.8278, 0.2461, 0.6567], ["O", 0.9052, 0.3856, 0.8748], ["O", 0.7431, 0.6527, 0.665], ["O", 0.9951, 0.8278, 0.9481], ["Al", 0.1804, 0.1159, 0.9319], ["O", 0.8383, 0.2464, 0.525], ["Al", 0.1076, 0.8702, 0.8373], ["O", 0.2598, 0.6433, 0.6363], ["O", 0.4742, 0.13, 0.8817], ["O", 0.4343, 0.1572, 0.5551], ["O", 0.3386, 0.9819, 0.8257], ["Sc", 0.3692, 0.0896, 0.7776], ["O", 0.7325, 0.2967, 0.8971], ["O", 0.2219, 0.0001, 0.9556], ["O", 0.067, 0.2837, 0.6568], ["Sc", 0.4298, 0.4281, 0.8177], ["Sc", 0.8081, 0.5639, 0.712], ["Sc", 0.7146, 0.3243, 0.7508], ["Al", 0.2626, 0.8793, 0.5344], ["O", 0.2632, 0.553, 0.9297], ["Sc", 0.2144, 0.7912, 0.6356], ["O", 0.2583, 0.2857, 0.5279], ["O", 0.313, 0.4903, 0.8455], ["Sc", 0.0036, 0.5639, 0.6618], ["Sc", 0.5812, 0.2567, 0.8894], ["Sc", 0.4605, 0.9445, 0.5667], ["Sc", 0.0342, 0.7761, 0.7093], ["O", 0.9237, 0.7484, 0.777], ["O", 0.4492, 0.3608, 0.6959], ["O", 0.557, 0.9851, 0.6104], ["O", 0.1666, 0.8593, 0.6862], ["Sc", 0.1228, 0.9065, 0.9268], ["O", 0.5149, 0.7996, 0.5683], ["Sc", 0.1807, 0.4471, 0.8094], ["Sc", 0.5724, 0.4492, 0.6913], ["O", 0.338, 0.7002, 0.7825], ["O", 0.9274, 0.3023, 0.8114], ["O", 0.1294, 0.2942, 0.8174], ["O", 0.0331, 0.4576, 0.7813], ["Al", 0.6133, 0.8668, 0.6266], ["Sc", 0.0143, 0.2807, 0.859], ["O", 0.7394, 0.4019, 0.8085], ["Al", 0.8431, 0.3491, 0.9189], ["O", 0.7206, 0.6912, 0.8143], ["O", 0.3419, 0.8682, 0.4923], ["O", 0.9254, 0.8505, 0.5797], ["O", 0.8492, 0.0123, 0.9596], ["O", 0.5476, 0.9859, 0.5243], ["O", 0.0211, 0.1686, 0.7336], ["O", 0.3256, 0.1726, 0.9378], ["Al", 0.006, 0.7614, 0.6145], ["O", 0.5082, 0.5973, 0.5424], ["O", 0.4407, 0.3586, 0.588], ["Sc", 0.548, 0.9347, 0.7555], ["O", 0.5216, 0.0649, 0.7963], ["O", 0.197, 0.1531, 0.8824], ["O", 0.5307, 0.233, 0.9457], ["O", 0.0859, 0.7003, 0.6585], ["O", 0.8263, 0.4354, 0.9557], ["Al", 0.5785, 0.1066, 0.6325], ["O", 0.6429, 0.2956, 0.6943], ["O", 0.2844, 0.7683, 0.5632], ["O", 0.9701, 0.2351, 0.5895], ["O", 0.7184, 0.8298, 0.5963], ["Sc", 0.206, 0.0572, 0.8388], ["O", 0.3174, 0.1861, 0.8217], ["O", 0.7832, 0.0237, 0.5594], ["O", 0.4751, 0.1748, 0.6526], ["O", 0.1983, 0.1064, 0.7757], ["Sc", 0.0501, 0.0382, 0.7621], ["O", 0.0182, 0.9291, 0.7234], ["Sc", 0.6817, 0.8123, 0.8501], ["O", 0.0566, 0.0539, 0.9264], ["Sc", 0.3581, 0.2726, 0.6301], ["Sc", 0.4156, 0.6815, 0.5727], ["Al", 0.4276, 0.7955, 0.6811], ["O", 0.1304, 0.8859, 0.5288], ["Sc", 0.9283, 0.337, 0.6307], ["Sc", 0.4784, 0.9823, 0.8541], ["O", 0.7411, 0.179, 0.7818], ["O", 0.6566, 0.6366, 0.4963], ["O", 0.9589, 0.993, 0.5226], ["Sc", 0.9082, 0.9786, 0.8334], ["O", 0.1335, 0.4918, 0.6811], ["O", 0.3358, 0.3669, 0.9845], ["O", 0.6993, 0.079, 0.6548], ["O", 0.7123, 0.6753, 0.7398], ["Sc", 0.1798, 0.6545, 0.5406], ["Sc", 0.5221, 0.2808, 0.5431], ["Al", 0.2049, 0.6983, 0.784], ["O", 0.5298, 0.7779, 0.6483], ["Sc", 0.6926, 0.2965, 0.6383], ["O", 0.8627, 0.9781, 0.8868], ["O", 0.1686, 0.3045, 0.7441], ["O", 0.7114, 0.8547, 0.9526], ["Sc", 0.6769, 0.5574, 0.7829], ["Sc", 0.0831, 0.1592, 0.6159], ["O", 0.9101, 0.0622, 0.784], ["O", 0.9086, 0.6539, 0.619], ["O", 0.4097, 0.9556, 0.9097], ["Sc", 0.9915, 0.6081, 0.7695], ["Sc", 0.8493, 0.8689, 0.9259], ["Al", 0.8494, 0.1472, 0.7522], ["O", 0.8485, 0.5421, 0.7705], ["Al", 0.1942, 0.6716, 0.931], ["Sc", 0.2704, 0.964, 0.6952], ["Sc", 0.9151, 0.1226, 0.5522], ["O", 0.8627, 0.2832, 0.7403], ["O", 0.0722, 0.6848, 0.5786], ["O", 0.3434, 0.7077, 0.7015], ["O", 0.7919, 0.3757, 0.6037], ["O", 0.8083, 0.0721, 0.7124], ["Al", 0.694, 0.9953, 0.7012], ["O", 0.6885, 0.4703, 0.7315], ["O", 0.4938, 0.7971, 0.9471], ["O", 0.2926, 0.5595, 0.5603], ["Al", 0.2302, 0.2445, 0.7866], ["Al", 0.2697, 0.2897, 0.9519], ["O", 0.9417, 0.8304, 0.6599], ["O", 0.5799, 0.008, 0.9578], ["Sc", 0.3299, 0.4043, 0.5478], ["O", 0.1244, 0.4682, 0.867], ["Sc", 0.0078, 0.3102, 0.7627], ["O", 0.9857, 0.834, 0.8497], ["O", 0.6268, 0.1921, 0.5958], ["Sc", 0.7812, 0.5397, 0.6185], ["O", 0.0696, 0.9922, 0.8183], ["O", 0.8532, 0.5136, 0.5589], ["O", 0.7929, 0.7677, 0.8846], ["O", 0.5672, 0.2644, 0.7657], ["O", 0.7905, 0.8784, 0.8183], ["O", 0.1834, 0.1054, 0.5017], ["Al", 0.0763, 0.5932, 0.8573], ["O", 0.1757, 0.9263, 0.8747], ["O", 0.6694, 0.606, 0.5888], ["O", 0.2726, 0.3477, 0.9065], ["O", 0.2534, 0.792, 0.9348], ["O", 0.1647, 0.0676, 0.6747], ["O", 0.0375, 0.4566, 0.6167], ["Sc", 0.641, 0.708, 0.5485], ["O", 0.1516, 0.2272, 0.9622], ["Al", 0.3071, 0.5396, 0.6118], ["Al", 0.6109, 0.1669, 0.7965], ["Al", 0.2499, 0.4704, 0.8896], ["Sc", 0.8083, 0.7767, 0.642], ["O", 0.3589, 0.9531, 0.746], ["O", 0.3457, 0.8824, 0.6563], ["O", 0.2572, 0.4166, 0.6142], ["O", 0.6466, 0.1901, 0.8443], ["Sc", 0.8851, 0.4533, 0.8176], ["O", 0.1916, 0.8208, 0.8031], ["O", 0.9505, 0.594, 0.8386], ["Sc", 0.0385, 0.9611, 0.6658], ["O", 0.2531, 0.3072, 0.6739], ["O", 0.3101, 0.3677, 0.7864], ["Sc", 0.8809, 0.7324, 0.8385], ["Sc", 0.3474, 0.2297, 0.876], ["Sc", 0.3555, 0.8529, 0.7926], ["O", 0.3731, 0.892, 0.9924], ["O", 0.5081, 0.8081, 0.7231], ["Sc", 0.6207, 0.7186, 0.6958], ["Al", 0.8316, 0.1168, 0.6651], ["Al", 0.0372, 0.927, 0.564], ["O", 0.6299, 0.194, 0.5113], ["Al", 0.3676, 0.8606, 0.9419], ["O", 0.081, 0.5293, 0.5276], ["O", 0.3114, 0.5211, 0.7293], ["Sc", 0.7839, 0.3825, 0.5477], ["O", 0.6321, 0.4455, 0.6379], ["Sc", 0.5561, 0.496, 0.5892], ["O", 0.3143, 0.981, 0.5601], ["Sc", 0.4588, 0.089, 0.9369], ["O", 0.6955, 0.9083, 0.7437], ["O", 0.5721, 0.051, 0.7156], ["O", 0.5029, 0.8665, 0.8091], ["Sc", 0.1437, 0.207, 0.7003], ["O", 0.0544, 0.0548, 0.579], ["O", 0.5185, 0.5321, 0.7871], ["O", 0.1393, 0.6426, 0.977], ["O", 0.4444, 0.3903, 0.5114], ["Sc", 0.4235, 0.6193, 0.7434], ["O", 0.1154, 0.6783, 0.8912], ["Sc", 0.9929, 0.5501, 0.5722], ["O", 0.3643, 0.2004, 0.738], ["O", 0.4687, 0.3343, 0.8614], ["O", 0.9505, 0.6329, 0.7116], ["O", 0.595, 0.9035, 0.8823], ["Sc", 0.9152, 0.0975, 0.9186], ["O", 0.0969, 0.8718, 0.6114], ["O", 0.9123, 0.1667, 0.8638], ["O", 0.4376, 0.5696, 0.6135], ["O", 0.8695, 0.4796, 0.6658], ["Al", 0.1538, 0.3916, 0.6474], ["Al", 0.8049, 0.8868, 0.5595], ["Sc", 0.7874, 0.2553, 0.8417], ["Sc", 0.6455, 0.088, 0.5495], ["Sc", 0.2231, 0.6142, 0.6955], ["Al", 0.5905, 0.8872, 0.9328], ["O", 0.9504, 0.0735, 0.6484], ["O", 0.2413, 0.1914, 0.6042], ["O", 0.9292, 0.2528, 0.9378], ["O", 0.5331, 0.596, 0.703], ["O", 0.6975, 0.8759, 0.6689], ["Sc", 0.3161, 0.3645, 0.7243], ["O", 0.7541, 0.8079, 0.5234], ["Sc", 0.2838, 0.1382, 0.552], ["O", 0.6322, 0.407, 0.5453], ["Sc", 0.5105, 0.2153, 0.7118], ["Sc", 0.7776, 0.7937, 0.7686], ["O", 0.1393, 0.6084, 0.8114], ["O", 0.134, 0.6817, 0.7407]]}, "structure_after_r2scan": {"lattice_angstrom": [[13.113, 0.0, 0.0], [0.0, 13.113, 0.0], [0.0, 0.0, 34.771]], "sites_fractional": [["In", 0.0852, 0.9782, 0.486], ["In", 0.2313, 0.2229, 0.4718], ["In", 0.072, 0.5412, 0.4706], ["In", 0.2788, 0.7504, 0.4551], ["In", 0.4725, 0.9519, 0.4708], ["In", 0.7518, 0.2154, 0.4726], ["In", 0.5503, 0.4997, 0.4976], ["In", 0.7428, 0.7302, 0.4675], ["Sb", 0.1296, 0.3697, 0.425], ["Sb", 0.3869, 0.1224, 0.4286], ["Sb", 0.1386, 0.8786, 0.4186], ["Sb", 0.4074, 0.6004, 0.4276], ["Sb", 0.6415, 0.3782, 0.4337], ["Sb", 0.8918, 0.098, 0.4297], ["Sb", 0.6234, 0.8646, 0.422], ["Sb", 0.8961, 0.6218, 0.4285], ["In", 0.9883, 0.2425, 0.3797], ["In", 0.2621, 0.0127, 0.3761], ["In", 0.9999, 0.752, 0.377], ["In", 0.2589, 0.5029, 0.3792], ["In", 0.5115, 0.2585, 0.3814], ["In", 0.7528, 0.0034, 0.3785], ["In", 0.4955, 0.7419, 0.3762], ["In", 0.7556, 0.4998, 0.3804], ["Sb", 0.125, 0.125, 0.33], ["Sb", 0.375, 0.375, 0.33], ["Sb", 0.125, 0.625, 0.33], ["Sb", 0.375, 0.875, 0.33], ["Sb", 0.625, 0.125, 0.33], ["Sb", 0.875, 0.375, 0.33], ["Sb", 0.625, 0.625, 0.33], ["Sb", 0.875, 0.875, 0.33], ["In", 0.0, 0.0, 0.2828], ["In", 0.25, 0.25, 0.2828], ["In", 0.0, 0.5, 0.2828], ["In", 0.25, 0.75, 0.2828], ["In", 0.5, 0.0, 0.2828], ["In", 0.75, 0.25, 0.2828], ["In", 0.5, 0.5, 0.2828], ["In", 0.75, 0.75, 0.2828], ["Sb", 0.125, 0.375, 0.2357], ["Sb", 0.375, 0.125, 0.2357], ["Sb", 0.125, 0.875, 0.2357], ["Sb", 0.375, 0.625, 0.2357], ["Sb", 0.625, 0.375, 0.2357], ["Sb", 0.875, 0.125, 0.2357], ["Sb", 0.625, 0.875, 0.2357], ["Sb", 0.875, 0.625, 0.2357], ["In", 0.0, 0.25, 0.1886], ["In", 0.25, 0.0, 0.1886], ["In", 0.0, 0.75, 0.1886], ["In", 0.25, 0.5, 0.1886], ["In", 0.5, 0.25, 0.1886], ["In", 0.75, 0.0, 0.1886], ["In", 0.5, 0.75, 0.1886], ["In", 0.75, 0.5, 0.1886], ["Sb", 0.125, 0.125, 0.1414], ["Sb", 0.375, 0.375, 0.1414], ["Sb", 0.125, 0.625, 0.1414], ["Sb", 0.375, 0.875, 0.1414], ["Sb", 0.625, 0.125, 0.1414], ["Sb", 0.875, 0.375, 0.1414], ["Sb", 0.625, 0.625, 0.1414], ["Sb", 0.875, 0.875, 0.1414], ["In", 0.9855, 0.0133, 0.093], ["In", 0.2377, 0.261, 0.0916], ["In", 0.9962, 0.5031, 0.0928], ["In", 0.2482, 0.7486, 0.0938], ["In", 0.491, 0.0107, 0.0953], ["In", 0.7563, 0.2441, 0.0916], ["In", 0.4955, 0.5045, 0.0931], ["In", 0.7491, 0.7511, 0.0944], ["Sb", 0.1079, 0.3814, 0.0401], ["Sb", 0.3691, 0.1354, 0.0462], ["Sb", 0.1065, 0.868, 0.0516], ["Sb", 0.3647, 0.6196, 0.0431], ["Sb", 0.6137, 0.3725, 0.0449], ["Sb", 0.8591, 0.1164, 0.0381], ["Sb", 0.6169, 0.8794, 0.0518], ["Sb", 0.871, 0.6293, 0.0431], ["In", 0.9934, 0.2418, 0.9898], ["In", 0.2492, 0.982, 0.0121], ["In", 0.0164, 0.7332, 0.9967], ["In", 0.2349, 0.5072, 0.9912], ["In", 0.4653, 0.2827, 0.9956], ["In", 0.6998, 0.9747, 0.988], ["In", 0.471, 0.7789, 0.0071], ["In", 0.7631, 0.4774, 0.0028], ["O", 0.1781, 0.6581, 0.4863], ["O", 0.8214, 0.2287, 0.6567], ["O", 0.8881, 0.367, 0.8735], ["O", 0.7359, 0.6377, 0.6642], ["O", 0.9796, 0.8149, 0.9471], ["Al", 0.1633, 0.1046, 0.931], ["O", 0.8359, 0.2278, 0.5256], ["Al", 0.0925, 0.8538, 0.8367], ["O", 0.2618, 0.6299, 0.6369], ["O", 0.4574, 0.1166, 0.8808], ["O", 0.4403, 0.1236, 0.5546], ["O", 0.3235, 0.9653, 0.8244], ["Sc", 0.3534, 0.0736, 0.7761], ["O", 0.7162, 0.2823, 0.897], ["O", 0.2064, 0.9897, 0.9547], ["O", 0.0616, 0.2658, 0.6575], ["Sc", 0.4145, 0.4153, 0.8182], ["Sc", 0.7975, 0.5486, 0.7113], ["Sc", 0.7003, 0.3078, 0.7497], ["Al", 0.2642, 0.8632, 0.5389], ["O", 0.2477, 0.5413, 0.9288], ["Sc", 0.2066, 0.7738, 0.6342], ["O", 0.2687, 0.2679, 0.5273], ["O", 0.2967, 0.4777, 0.8449], ["Sc", 0.9965, 0.5471, 0.6623], ["Sc", 0.5642, 0.2436, 0.889], ["Sc", 0.4568, 0.9602, 0.5634], ["Sc", 0.026, 0.7602, 0.7083], ["O", 0.909, 0.7303, 0.777], ["O", 0.4353, 0.3413, 0.6899], ["O", 0.5523, 0.9741, 0.6086], ["O", 0.1559, 0.8431, 0.6852], ["Sc", 0.1055, 0.8957, 0.9265], ["O", 0.5208, 0.8014, 0.5728], ["Sc", 0.1645, 0.4296, 0.8088], ["Sc", 0.56, 0.4348, 0.6894], ["O", 0.3257, 0.683, 0.7828], ["O", 0.9122, 0.284, 0.8106], ["O", 0.1143, 0.2775, 0.8177], ["O", 0.0175, 0.4392, 0.7806], ["Al", 0.5929, 0.8433, 0.6187], ["Sc", 0.9973, 0.2616, 0.8582], ["O", 0.7263, 0.3861, 0.8071], ["Al", 0.8274, 0.3352, 0.9182], ["O", 0.7071, 0.6759, 0.813], ["O", 0.3457, 0.8577, 0.4967], ["O", 0.9222, 0.8326, 0.5784], ["O", 0.8311, 0.9962, 0.959], ["O", 0.5575, 0.9728, 0.5212], ["O", 0.0126, 0.1523, 0.7322], ["O", 0.3084, 0.1609, 0.9367], ["Al", 0.9983, 0.7436, 0.6145], ["O", 0.5057, 0.6001, 0.5481], ["O", 0.4359, 0.3353, 0.5887], ["Sc", 0.5351, 0.92, 0.7535], ["O", 0.5051, 0.0514, 0.7949], ["O", 0.1791, 0.1389, 0.8814], ["O", 0.5135, 0.2186, 0.9448], ["O", 0.0797, 0.6823, 0.6582], ["O", 0.8149, 0.4274, 0.9535], ["Al", 0.5742, 0.0933, 0.6302], ["O", 0.6318, 0.2806, 0.6935], ["O", 0.286, 0.755, 0.5691], ["O", 0.9704, 0.2176, 0.59], ["O", 0.7139, 0.8129, 0.5935], ["Sc", 0.191, 0.0407, 0.8383], ["O", 0.3018, 0.168, 0.8212], ["O", 0.7849, 0.0083, 0.559], ["O", 0.4716, 0.1595, 0.651], ["O", 0.185, 0.0922, 0.7737], ["Sc", 0.0353, 0.0216, 0.7608], ["O", 0.0068, 0.9125, 0.7221], ["Sc", 0.6658, 0.797, 0.8482], ["O", 0.0395, 0.0422, 0.9263], ["Sc", 0.3562, 0.2652, 0.6349], ["Sc", 0.4247, 0.6835, 0.5863], ["Al", 0.4154, 0.776, 0.6797], ["O", 0.1328, 0.8684, 0.5308], ["Sc", 0.9256, 0.317, 0.6311], ["Sc", 0.4623, 0.9691, 0.853], ["O", 0.7221, 0.16, 0.7809], ["O", 0.6496, 0.6266, 0.4965], ["O", 0.9623, 0.978, 0.5229], ["Sc", 0.8936, 0.9622, 0.8327], ["O", 0.1262, 0.4763, 0.6815], ["O", 0.3227, 0.3559, 0.9831], ["O", 0.6917, 0.0632, 0.6535], ["O", 0.6997, 0.6588, 0.7385], ["Sc", 0.1844, 0.6383, 0.5438], ["Sc", 0.5211, 0.2659, 0.5452], ["Al", 0.1927, 0.6814, 0.7841], ["O", 0.5087, 0.7502, 0.6431], ["Sc", 0.6882, 0.2824, 0.6384], ["O", 0.8487, 0.9615, 0.8864], ["O", 0.1572, 0.2904, 0.7448], ["O", 0.6929, 0.8388, 0.9512], ["Sc", 0.6654, 0.5405, 0.7815], ["Sc", 0.0863, 0.1427, 0.6171], ["O", 0.8959, 0.0462, 0.7831], ["O", 0.9046, 0.634, 0.6179], ["O", 0.3917, 0.943, 0.9077], ["Sc", 0.9794, 0.5922, 0.7689], ["Sc", 0.8322, 0.8523, 0.9251], ["Al", 0.8286, 0.1265, 0.7521], ["O", 0.8354, 0.526, 0.7695], ["Al", 0.1783, 0.6602, 0.9299], ["Sc", 0.2597, 0.9461, 0.6937], ["Sc", 0.9168, 0.1059, 0.5537], ["O", 0.8473, 0.2608, 0.74], ["O", 0.0724, 0.6686, 0.5801], ["O", 0.3337, 0.6929, 0.7034], ["O", 0.7896, 0.3586, 0.6038], ["O", 0.7956, 0.051, 0.7115], ["Al", 0.6802, 0.9757, 0.698], ["O", 0.6762, 0.4542, 0.7302], ["O", 0.4754, 0.7845, 0.9459], ["O", 0.2929, 0.5414, 0.5628], ["Al", 0.2144, 0.2289, 0.7874], ["Al", 0.2542, 0.2784, 0.9513], ["O", 0.9323, 0.8111, 0.6587], ["O", 0.5628, 0.9935, 0.9552], ["Sc", 0.3278, 0.3897, 0.5505], ["O", 0.1087, 0.4534, 0.8663], ["Sc", 0.9923, 0.2903, 0.7616], ["O", 0.9697, 0.8187, 0.8484], ["O", 0.6239, 0.1811, 0.5941], ["Sc", 0.7799, 0.5222, 0.6181], ["O", 0.0559, 0.9759, 0.8169], ["O", 0.8537, 0.4936, 0.5577], ["O", 0.7756, 0.7525, 0.8834], ["O", 0.5527, 0.2505, 0.7639], ["O", 0.7754, 0.8636, 0.8171], ["O", 0.1839, 0.094, 0.5029], ["Al", 0.0618, 0.578, 0.8564], ["O", 0.1581, 0.9128, 0.8741], ["O", 0.6712, 0.5944, 0.5886], ["O", 0.2558, 0.3351, 0.9057], ["O", 0.2361, 0.7812, 0.9347], ["O", 0.1548, 0.0518, 0.6723], ["O", 0.0336, 0.4384, 0.6171], ["Sc", 0.6392, 0.6997, 0.5492], ["O", 0.1355, 0.2164, 0.9612], ["Al", 0.307, 0.5234, 0.6136], ["Al", 0.5927, 0.154, 0.7957], ["Al", 0.2337, 0.4578, 0.8889], ["Sc", 0.7963, 0.7622, 0.6405], ["O", 0.3463, 0.9365, 0.7449], ["O", 0.3349, 0.8638, 0.6554], ["O", 0.2552, 0.4015, 0.6169], ["O", 0.6283, 0.1804, 0.843], ["Sc", 0.8731, 0.4365, 0.8164], ["O", 0.1778, 0.8033, 0.8033], ["O", 0.9361, 0.5772, 0.838], ["Sc", 0.0282, 0.944, 0.6643], ["O", 0.2423, 0.2916, 0.6755], ["O", 0.2977, 0.3498, 0.7872], ["Sc", 0.865, 0.7151, 0.8378], ["Sc", 0.3299, 0.216, 0.8753], ["Sc", 0.3417, 0.8366, 0.7918], ["O", 0.3609, 0.8871, 0.9905], ["O", 0.4998, 0.7979, 0.7188], ["Sc", 0.6116, 0.7047, 0.6942], ["Al", 0.8229, 0.0991, 0.665], ["Al", 0.0357, 0.9101, 0.5648], ["O", 0.6276, 0.1852, 0.5105], ["Al", 0.3503, 0.8501, 0.9407], ["O", 0.085, 0.5148, 0.5288], ["O", 0.3047, 0.5026, 0.729], ["Sc", 0.7815, 0.3644, 0.5481], ["O", 0.6311, 0.4327, 0.6379], ["Sc", 0.5564, 0.487, 0.5896], ["O", 0.3064, 0.9703, 0.5632], ["Sc", 0.4408, 0.0754, 0.9359], ["O", 0.6821, 0.8879, 0.7401], ["O", 0.5617, 0.0362, 0.7141], ["O", 0.4899, 0.8519, 0.8068], ["Sc", 0.1382, 0.1887, 0.7017], ["O", 0.0556, 0.038, 0.5801], ["O", 0.5056, 0.5154, 0.7865], ["O", 0.1247, 0.6321, 0.976], ["O", 0.4449, 0.3841, 0.5143], ["Sc", 0.414, 0.6015, 0.7442], ["O", 0.102, 0.6649, 0.8895], ["Sc", 0.992, 0.5336, 0.5726], ["O", 0.3544, 0.1822, 0.7351], ["O", 0.4506, 0.3205, 0.8614], ["O", 0.9407, 0.6175, 0.7113], ["O", 0.5778, 0.8873, 0.8805], ["Sc", 0.8966, 0.0826, 0.9182], ["O", 0.0885, 0.8557, 0.6118], ["O", 0.8937, 0.15, 0.8634], ["O", 0.4381, 0.5461, 0.6177], ["O", 0.8633, 0.4629, 0.6661], ["Al", 0.1472, 0.3756, 0.6483], ["Al", 0.8029, 0.8714, 0.5586], ["Sc", 0.7709, 0.2424, 0.8413], ["Sc", 0.6503, 0.076, 0.5477], ["Sc", 0.2155, 0.5986, 0.696], ["Al", 0.5733, 0.8722, 0.9309], ["O", 0.9382, 0.0535, 0.6468], ["O", 0.2406, 0.1803, 0.6048], ["O", 0.9116, 0.2385, 0.9376], ["O", 0.523, 0.5811, 0.703], ["O", 0.6762, 0.8541, 0.6645], ["Sc", 0.3082, 0.3461, 0.7248], ["O", 0.7533, 0.7949, 0.5217], ["Sc", 0.2816, 0.1247, 0.5536], ["O", 0.6289, 0.394, 0.5469], ["Sc", 0.5022, 0.1951, 0.7099], ["Sc", 0.7644, 0.7773, 0.7676], ["O", 0.1237, 0.591, 0.8102], ["O", 0.1243, 0.6652, 0.7404]]}, "definitions": "The barrier for holes is the channel's valence edge less the insulator's, and that for electrons is the insulator's conduction edge less the channel's. By our own rule, the glass's valence edge passes over one filled level for every 20 anions, which in oxides usually puts it 0.2 to 0.7 eV under the highest, and with nitrogen can put it further. Its conduction edge passes over up to as many empty levels that are spread over fewer than ten atoms.", "notes_on_the_results": {"caveats": ["The channel has next to no gap in this calculation, and any that the real one has would lower the barrier for electrons."]}, "run_times": ["r²SCAN and HSE06 on the channel's crystal in our DFT code (8 atoms): 59 s on 16 vCPUs (AMD EPYC).", "melt, quench and vibrations of the glass with PET-MAD, 6 runs (110 atoms): 3,512 to 3,776 s each on 4 vCPUs (AMD EPYC).", "r²SCAN relaxation of the glass in our DFT code, 6 runs (110 atoms): 151 to 468 s each on 16 vCPUs (AMD EPYC).", "levels of the glass in our DFT code, once with HSE06 and twice with dielectric-dependent PBE0, 6 runs (110 atoms): 297 to 659 s each on 16 vCPUs (AMD EPYC, Intel Xeon).", "melt and quench of the insulator on the channel with PET-MAD, 10 runs (300 atoms): 729 to 1,687 s each on 16 vCPUs (AMD EPYC, Intel Xeon).", "r²SCAN relaxation of the stack in our DFT code, 10 runs (300 atoms): 378 to 933 s each on 16 vCPUs (AMD EPYC, Intel Xeon)."]}